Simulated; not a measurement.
{"formula": "K3YF6", "space_group": "P2_1/c", "property": "the optical frequencies, with the atoms that move in each", "method": {"name": "lattice dynamics at Γ, starting from the crystal as relaxed in optB86b-vdW", "program": "VASP 6.6.1", "run_in": "optB86b-vdW", "as_run": ["VASP calculated the vibrations at Γ from displacements in optB86b-vdW, for the relaxed crystal."], "in_general": "The harmonic frequencies at the zone centre of the primitive cell are calculated in the ground state's own method and magnetic order, for a metal or an insulator. They leave out the longitudinal shift, anharmonicity and the rest of the zone, so they can't show that a crystal is stable. Against 15 or more crystals' measurements, r²SCAN's and HSE06's highest frequency was typically 2 or 3% off, more if soft. Our DFT code gives the force constants, or VASP the forces on displaced atoms, from which our own scripts take them. The scripts impose the crystal's symmetry and the acoustic sum rule, and find the modes."}, "notes": ["VASP calculated the vibrations at Γ from displacements in optB86b-vdW, for the relaxed crystal."], "values": {"lowest_optical_vibration_at_Γ_in_cm⁻¹": 39, "highest_vibration_at_Γ_without_the_longitudinal_shift_in_cm⁻¹": 454}, "structure": {"cell": {"a": 6.287, "b": 6.586, "c": 10.817, "beta": 124.15}, "sites": [["K", "2a", 0, 0, 0], ["K", "4e", 0.2236, 0.0565, 0.7436], ["Y", "2d", 0.5, 0, 0.5], ["F", "4e", 0.1686, 0.178, 0.4488], ["F", "4e", 0.2537, 0.7309, 0.424], ["F", "4e", 0.3963, 0.0625, 0.2746]], "relaxed_in": "optB86b-vdW", "starting_structure": "a calculated one from the Materials Project"}, "notes_on_the_results": {"notes": ["Optical vibrations at Γ in cm⁻¹, each with the element that has the largest share of its kinetic energy: 39 (50% F), 50 (54% F), 64 (76% F), 64 (56% F), 73 (39% K), 75 (85% F), 80 (65% K), 85 (45% K), 92 (62% K), 99 (57% F), 102 (68% F), 103 (56% F), 104 (85% K), 107 (62% K), 112 (49% F), 113 (49% K), 120 (59% K), 130 (46% F), 132 (59% K), 133 (68% F), 138 (69% K), 145 (46% K), 147 (67% K), 148 (80% K), 156 (48% F), 158 (61% F), 158 (56% F), 162 (48% K), 163 (42% K), 176 (43% K), 177 (65% K), 182 (50% F), 194 (74% F), 194 (72% F), 198 (89% F), 207 (58% F), 213 (99% F), 218 (88% F), 219 (58% F), 221 (99% F), 226 (92% F), 227 (61% F), 231 (52% F), 240 (99% F), 243 (73% F), 356 (100% F), 364 (100% F), 365 (100% F), 366 (75% F), 369 (74% F), 373 (74% F), 386 (73% F), 390 (99% F), 390 (73% F), 403 (69% F), 452 (100% F), 454 (100% F). In a polar crystal these are the transverse frequencies.", "Each element's frequency in cm⁻¹, if one of its atoms moved in every primitive cell, all in step, with the other atoms held, as a root mean square over sites and directions: K 138, Y 230 and F 252. The root mean square of all the frequencies at Γ, with the three acoustic ones as zero, is 222 cm⁻¹."]}, "run_times": {"this_calculation": ["VASP, optB86b-vdW forces in one displaced cell for Γ phonons, 36 runs (20 atoms, 24 k-points): 3.8 to 17 min each on 16 vCPUs, summing to 3.8 h."]}}